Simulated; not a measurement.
{"material": "amorphous Si₆₆N₃₄ at 2.391 g/cm³", "family": "covalent amorphous films", "design": {"base": "Si", "second": "N", "second_percent": 34, "third": null, "third_percent": 0, "fourth": null, "fourth_percent": 0, "packing": 90}, "nominal_atomic_percent": {"N": 34.0, "Si": 66.0}, "method": "One cell of this glass, which learned potentials quenched from the melt and DFT then relaxed. One cell's values scatter about the glass's. Springs hindered gas molecules from forming while it was hot, and where there is Si they also hinder any O from bonding to C or H. The density is an input. So fast a quench leaves far more dangling bonds than a real film has, and the composition may really crystallise or unmix. VASP then calculated the cells in r²SCAN+rVV10 at one k-point, without spin. A cell counts as relaxed if no force is over 0.15 eV/Å. A learned potential proposes how the ions follow a strain or a field, and directions in which it slides are pinned. That can leave one cell's modulus a fifth too high. The moduli are Voigt's averages, an upper bound. Neighbours are counted within 0.4 Å of the sum of their covalent radii but not across four-membered rings, and their means are over the atoms other than hydrogen. The mean bond length averages each kind of bond's median, and leaves out bonds to hydrogen. The formation energy is from the elements' crystals and molecules, whose runs had their own cutoff and k-meshes, with no correction. The electrons' responses are plain r²SCAN's. The spectrum is of independent electrons on a finer mesh, with the empty bands raised by HSE06's shift. The index is at 633 nm, from ε∞ in a finite field, with that spectrum's dispersion. A defect's absorption can pull a cell's index below √ε∞.", "check_against_measurements": {"summary": "Against measurements on deposited films, at their measured densities, this method's mean error, and its root-mean-square error in a change, were: Young's modulus 15% high and 31% (9 cases, and 4 with no value); index 31% high and 76% (10 cases, and 7 with no value); dielectric constant κ 4% low and 23% (13 cases, and 1 with no value). Over amorphous materials of all sorts, they were 1% high and 2% for 50 bond lengths, and 1% high and 13% for 53 coordination numbers. The index did no better than predicting no change. No formation energy or thermal conductivity was compared.", "properties": {"Young's modulus": {"bar": "missed, with an error in a change of 31%, against a bar of 22% and 143% for predicting no change", "least_change_taken_as_resolved": "37%"}, "dielectric constant κ": {"bar": "missed, with an error in a change of 23%, against a bar of 15% and 40% for predicting no change", "least_change_taken_as_resolved": "27%"}, "mean bond length": {"bar": "missed, with an error in a change of 2.7% among films, against a bar of 2% and 22% for predicting no change", "least_change_taken_as_resolved": "4%"}, "mean coordination number": {"bar": "missed, with an error in a change of 13% (15% among films), against a bar of 10% and 69% for predicting no change", "least_change_taken_as_resolved": "17%"}}, "failed": {"refractive index": "an error in a change of 76%, against a bar of 3.5% and 18% for predicting no change"}}, "atoms_in_the_cell": {"N": 34, "Si": 66}, "density_g_per_cm3": 2.391, "youngs_modulus_gpa": 130.577, "mean_coordination": 3.48, "mean_bond_length_angstrom": 2.025, "formation_energy_ev_per_atom": -0.417, "pressure_gpa": -5.494, "bulk_modulus_gpa": 72.965, "shear_modulus_gpa": 54.329, "hse06_gap_between_levels_at_gamma_ev": 0.691, "failures": ["It gave no response to a field. Its ε∞ was very uneven or far too large, as a level in the gap can make it, and is left out."], "structure_from_the_learned_potential": {"cubic_cell_side_angstrom": 11.74, "positions_angstrom": {"N": [[3.527, 0.731, 4.564], [6.381, 0.811, 10.109], [3.583, 10.498, 2.639], [1.238, 1.75, 11.522], [5.116, 10.21, 5.064], [2.277, 10.937, 0.123], [9.807, 3.069, 1.077], [1.7, 0.909, 2.369], [7.343, 10.969, 2.922], [3.118, 3.235, 1.641], [7.95, 11.115, 5.642], [5.79, 3.193, 0.194], [4.044, 1.186, 11.54], [5.332, 1.377, 2.401], [5.767, 11.181, 7.591], [11.727, 7.945, 4.255], [3.871, 8.701, 0.567], [9.312, 1.17, 3.229], [5.69, 10.909, 0.684], [10.943, 3.03, 10.313], [10.252, 0.57, 0.337], [6.027, 1.275, 5.371], [3.938, 8.921, 7.241], [10.029, 10.251, 3.846], [4.313, 10.469, 9.96], [7.618, 1.209, 0.878], [4.666, 5.99, 2.955], [2.736, 11.018, 7.686], [2.293, 9.756, 5.041], [0.975, 8.573, 7.339], [2.555, 7.817, 2.944], [8.156, 2.98, 10.394], [4.683, 3.423, 3.999], [0.884, 9.985, 2.564]], "Si": [[1.493, 2.349, 1.374], [9.451, 9.199, 8.618], [10.236, 8.734, 4.8], [4.546, 2.291, 1.057], [6.189, 11.331, 5.855], [11.592, 11.648, 9.188], [8.073, 4.13, 6.494], [10.948, 10.193, 2.404], [1.143, 2.51, 7.434], [6.185, 5.405, 6.126], [2.093, 5.315, 4.788], [4.847, 3.965, 7.427], [4.805, 9.716, 1.643], [8.707, 11.25, 7.292], [11.351, 1.44, 10.909], [3.64, 10.752, 4.348], [11.669, 6.131, 4.137], [8.049, 7.731, 4.316], [3.112, 9.636, 11.02], [4.951, 1.698, 4.085], [9.499, 3.605, 11.123], [0.875, 7.274, 8.586], [6.955, 9.215, 2.659], [2.606, 4.205, 6.786], [3.644, 6.978, 4.056], [5.737, 4.879, 3.867], [4.14, 5.733, 1.321], [2.615, 7.539, 1.17], [2.122, 11.052, 1.847], [2.051, 1.46, 4.019], [11.243, 3.545, 1.999], [1.293, 8.208, 10.712], [8.266, 8.63, 0.73], [6.838, 0.622, 8.423], [11.666, 3.896, 9.005], [11.08, 9.238, 6.952], [2.079, 5.257, 8.82], [8.078, 5.605, 3.177], [7.401, 6.76, 10.795], [10.376, 2.452, 3.977], [6.513, 2.323, 6.761], [9.566, 5.891, 10.984], [7.041, 2.112, 11.202], [9.538, 6.705, 1.45], [1.42, 8.838, 3.775], [9.99, 10.532, 0.335], [0.188, 1.491, 5.516], [6.526, 0.26, 1.783], [4.309, 10.404, 8.175], [11.732, 5.862, 1.858], [4.318, 4.991, 9.441], [9.213, 1.489, 1.439], [8.654, 11.39, 3.981], [5.156, 11.663, 10.947], [2.343, 9.535, 6.807], [6.943, 7.559, 6.409], [8.238, 7.18, 8.508], [1.987, 0.545, 8.639], [11.131, 9.635, 10.295], [3.003, 3.571, 3.452], [10.946, 11.59, 6.939], [5.634, 4.876, 11.405], [2.489, 0.72, 10.967], [9.611, 4.604, 4.714], [10.498, 6.056, 8.771], [4.909, 8.57, 5.806]]}}, "structure_relaxed_by_dft": {"cubic_cell_side_angstrom": 11.74, "positions_angstrom": {"N": [[3.522, 0.725, 4.537], [6.384, 0.829, 10.095], [3.57, 10.49, 2.632], [1.226, 1.743, 11.514], [5.108, 10.19, 5.061], [2.277, 10.941, 0.116], [9.805, 3.093, 1.088], [1.682, 0.904, 2.366], [7.338, 10.976, 2.916], [3.103, 3.224, 1.645], [7.939, 11.099, 5.646], [5.757, 3.198, 0.19], [4.039, 1.183, 11.521], [5.319, 1.374, 2.386], [5.746, 11.185, 7.586], [11.713, 7.95, 4.256], [3.831, 8.686, 0.585], [9.311, 1.178, 3.231], [5.679, 10.912, 0.682], [10.909, 3.026, 10.32], [10.238, 0.578, 0.336], [6.02, 1.246, 5.349], [3.926, 8.92, 7.241], [10.009, 10.236, 3.836], [4.318, 10.449, 9.968], [7.604, 1.235, 0.875], [4.694, 5.991, 2.988], [2.73, 11.012, 7.702], [2.291, 9.762, 5.044], [0.966, 8.556, 7.315], [2.559, 7.811, 2.977], [8.116, 3.071, 10.435], [4.671, 3.415, 3.993], [0.873, 9.981, 2.569]], "Si": [[1.486, 2.345, 1.363], [9.47, 9.208, 8.605], [10.214, 8.731, 4.805], [4.523, 2.285, 1.053], [6.176, 11.311, 5.848], [11.584, 11.649, 9.181], [8.153, 4.071, 6.494], [10.934, 10.15, 2.401], [1.132, 2.503, 7.429], [6.284, 5.383, 6.132], [2.127, 5.334, 4.837], [4.871, 3.994, 7.401], [4.789, 9.707, 1.638], [8.694, 11.242, 7.3], [11.334, 1.435, 10.9], [3.634, 10.744, 4.341], [11.709, 6.122, 4.189], [8.028, 7.738, 4.308], [3.106, 9.624, 11.027], [4.948, 1.687, 4.067], [9.492, 3.65, 11.147], [0.891, 7.259, 8.565], [6.951, 9.223, 2.651], [2.632, 4.173, 6.798], [3.665, 6.991, 4.087], [5.755, 4.848, 3.893], [4.159, 5.752, 1.354], [2.558, 7.49, 1.191], [2.107, 11.047, 1.838], [2.029, 1.444, 4.022], [11.262, 3.544, 2.001], [1.289, 8.237, 10.66], [8.269, 8.635, 0.735], [6.812, 0.634, 8.402], [11.654, 3.891, 9.015], [11.078, 9.229, 6.934], [2.075, 5.249, 8.8], [8.143, 5.636, 3.145], [7.422, 6.766, 10.813], [10.394, 2.458, 3.975], [6.522, 2.33, 6.692], [9.595, 5.944, 11.017], [7.025, 2.138, 11.198], [9.658, 6.767, 1.459], [1.419, 8.843, 3.785], [9.988, 10.538, 0.332], [0.18, 1.461, 5.52], [6.521, 0.266, 1.775], [4.304, 10.391, 8.184], [0.095, 5.861, 1.906], [4.333, 5.002, 9.409], [9.202, 1.51, 1.44], [8.646, 11.392, 3.986], [5.159, 11.662, 10.938], [2.331, 9.539, 6.808], [6.95, 7.555, 6.424], [8.255, 7.196, 8.513], [1.972, 0.544, 8.628], [11.125, 9.645, 10.277], [2.99, 3.579, 3.452], [10.936, 11.57, 6.932], [5.628, 4.873, 11.4], [2.481, 0.714, 10.952], [9.625, 4.607, 4.701], [10.5, 6.057, 8.795], [4.917, 8.563, 5.829]]}}, "run_times": ["melt and quenches on learned NEPs in LAMMPS, and an anneal on PET-MAD-S 1.6, 6 runs (100 atoms): 2,587 to 3,400 s each on 4 vCPUs (Intel Xeon).", "r²SCAN+rVV10 relaxation in VASP, 6 runs (100 atoms): 440 to 1,221 s each on 16 vCPUs (AMD EPYC, Intel Xeon).", "r²SCAN response to a field in VASP, 3 runs (100 atoms): 2,255 to 2,435 s each on 16 vCPUs (AMD EPYC).", "r²SCAN response to a field in VASP (again, by damped steps, as the Born charges had missed their sum rule), 2 runs (100 atoms): 4,104 to 5,099 s each on 16 vCPUs (AMD EPYC, Intel Xeon).", "r²SCAN+rVV10 force constants in VASP, 3 runs (100 atoms): 830 to 1,089 s each on 16 vCPUs (AMD EPYC).", "r²SCAN+rVV10 elastic constants in VASP, 6 runs (100 atoms): 748 to 1,841 s each on 16 vCPUs (AMD EPYC, Intel Xeon).", "HSE06 levels in VASP, 4 runs (100 atoms): 105 to 168 s each on 16 vCPUs (AMD EPYC, Intel Xeon).", "r²SCAN optical spectrum in VASP, 4 runs (100 atoms): 417 to 746 s each on 16 vCPUs (AMD EPYC, Intel Xeon).", "r²SCAN response to a field in VASP, with no result: 103 s on 16 vCPUs (AMD EPYC)."]}